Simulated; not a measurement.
{"formula": "SrMg2S3", "space_group": "P-3m1", "property": "point defect", "of": {"defect": "Sr on Mg's site"}, "method": {"name": "HSE06 supercell at one k-point, with the atoms held where r²SCAN left them after a search in PBEsol, and corrected for its size", "program": "VASP 6.6.1, with our DFT code for the band gap and the permittivities, and pydefect 0.10.1 for the correction", "known_error": "This sort of defect wasn't checked systematically, but donors' levels deeper than 0.1 eV were 0.3 eV from measured ones on average, and anion vacancies' 0.5 eV; it binds localised holes less deeply than our study in r²SCAN, by up to 2 eV in the widest gaps."}, "notes": ["Charges from +2 to −2 were calculated, in a supercell of 54 atoms whose images lie 11.6 Å apart. There, at one mean-value k-point, away from Γ, VASP relaxed 17 defect structures with PBEsol, and then, with r²SCAN, the best at each charge that the defect held. A relaxation stops, often at its first step in the second functional, once it is predicted to gain under 4 meV more in the first or 8 meV in the second, and that gain is counted. One that runs out of steps may have up to 50 meV left. The size correction (after Kumagai and Oba) uses a static permittivity of 13.7 to 15.2 by axis.", "An electron that might trap itself beside it wasn't sought. Only the nearest neighbours are listed, so longer bonds may be left out.", "The remaining notes are on the crystal's structure and ground state.", "The gap in r²SCAN is typically 20 to 30% too narrow, by our tests."], "caution": "Some of these results are doubtful; see the notes after them.", "structure": {"cell": {"a": 3.875, "c": 9.542}, "sites": [["Sr", "1a", 0, 0, 0], ["Mg", "2d", "1/3", "2/3", 0.3461], ["S", "1b", 0, 0, 0.5], ["S", "2d", "1/3", "2/3", 0.8029]], "relaxed_in": "r²SCAN", "starting_structure": "a calculated one from the Open Quantum Materials Database"}, "values": {"host_band_gap_eV": 3.54, "stable_charges": [0], "transition_levels": []}, "ground_state": {"method": "r²SCAN", "program": "our DFT code", "energy_above_hull_meV_per_atom": 76, "magnetic_order": "none"}, "notes_on_the_results": {"notes": ["VASP then ran HSE06 on two of the defect's structures and on the perfect cell, with the atoms held. Those are the states that were stable in r²SCAN or might become so, and the hybrid hasn't tested any other charge. The valence-band top is the perfect cell's highest level, moved by r²SCAN's step from its k-point to the true top, and the gap of 3.5 eV is HSE06's by our DFT code.", "The defect is neutral at every Fermi level, with no level found in the gap. No positive state was found to be stable in the gap (though the crossing (+1/0) lies only 0.16 eV inside the valence band). No negative state was found to be stable in the gap.", "Counting from the valence-band top, the study from r²SCAN's energies, in the same gap, has (+1/0) at 0.17 eV. That study's energy at a charge of +1 isn't plain r²SCAN's, whose self-interaction tends to spread a carrier. The trapped hole's energy is taken from its orbital, as calculated in the same structure without that carrier.", "At a charge of 0, it has 6 S at 2.82 to 2.87 Å, where Mg had 6 S at 2.65 to 2.68 Å.", "HSE06 often makes so wide a gap too narrow, by a few tenths of an eV or, in the widest, by over 2 eV, so levels may lie further from one edge or both than is given, and one just inside the true gap may be missed."]}, "run_times": {"this_property": ["Our DFT code, r²SCAN single point (6 atoms, 72 k-points): 7 s on 4 vCPUs (Intel Xeon).", "Our DFT code, HSE06 single point with band energies (6 atoms, 50 k-points, bands at 2 k-points): 9 s on 16 vCPUs (AMD EPYC).", "Our DFT code, r²SCAN single point with band energies (6 atoms, 144 k-points, bands at 4 k-points): 8 s on 4 vCPUs (Intel Xeon).", "Our DFT code, r²SCAN DFPT Γ-point phonons, permittivity and Born charges with their ground state (6 atoms, 72 k-points, further k-points of its own for the field's response): 21 s on 4 vCPUs (Intel Xeon).", "pydefect, finite-size charge corrections, 20 runs: 2 to 5 s each on 4 vCPUs (AMD EPYC), summing to 60 s.", "Its runs, timed or not, include those on the perfect crystal, and the semilocal search for the defect's structures."]}}